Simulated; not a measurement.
{"formula": "Sm3Bi7", "space_group": "Immm", "property": "orbital make-up of the electronic states", "method": {"name": "r²SCAN+rVV10, with Löwdin's projections of the states", "program": "our DFT code", "known_error": "In our tests on 61 crystals, our DFT code and VASP agreed within 0.05 eV on a centre and 1 point on a share nine times in ten, but another choice of orbitals often changes a share by 10 to 60% of itself, and typically moves a centre by 0.1 eV, or by 0.3 for an early metal's d and 0.7 for a metal's p."}, "notes": ["Our DFT code projects the states on free atoms' orbitals, made orthogonal by Löwdin's method, and our own script averages over energy, so counts and shares are approximate.", "A shell's centre is the mean energy of the middle 80% of its filled states, over all its element's atoms, and its marks are the means around their 10% and 90% points. Its count includes its share of the bonds, so a formally empty shell has one too.", "Energies are from the Fermi level, and states are counted down to −17 eV. A shell may have gaps between its marks, so its centre is a mean and needn't be a level. Weight in a distant band can pull a mark far out, and the centre too.", "Densities of states are of both spins, and are converged to about 5%, except beside narrow peaks and in dips. Those at the Fermi level are averaged over about 0.1 eV, so beside a steep edge they take in its tail.", "The rest of the states lies in shells that aren't named, such as most elements' outer s, or in no orbital, as between the atoms. Most metals' empty p shells aren't projected on, so their neighbours' counts and shares take in part of that weight.", "The d shell of Sm is wide enough to take in part of the neighbours' states, so its weight in the filled states and at the Fermi level can be too high.", "These states are calculated without spin–orbit coupling, which would split Bi 6p.", "The remaining notes are on the crystal's structure and ground state.", "Sm is calculated as trivalent, with its 4f electrons held in the core, so their moment and levels are left out. Its PAW file is pslibrary's, regenerated with an added f projector that was set by agreement with VASP.", "The ground state's values with spin–orbit coupling are our DFT code's without it, plus the changes that VASP finds in r²SCAN, since our DFT code can't add it with our PAW files that hold 4f electrons in the core."], "values": {"filled_shells": {"Sm 5d": {"electrons_per_atom": 2.2, "centre_eV": -1.87, "lower_mark_eV": null, "upper_mark_eV": -0.4}, "Bi 6s": {"electrons_per_atom": 1.8, "centre_eV": -10.55, "lower_mark_eV": -12.2, "upper_mark_eV": -7.2}, "Bi 6p": {"electrons_per_atom": 3.3, "centre_eV": -2.19, "lower_mark_eV": -5.1, "upper_mark_eV": -0.5}}, "states_at_the_fermi_level_per_eV_per_atom": 0.54, "mean_states_per_eV_per_atom_in_ranges_from_the_fermi_level": {"−1.5 to 0 eV": 0.81, "−0.3 to 0 eV": 0.54, "0 to 0.3 eV": 0.39, "0 to 1.5 eV": 0.29}, "shares_at_the_fermi_level_percent": {"Bi 6p": 69, "Sm 5d": 23, "Bi 6s": 5, "the rest": 3}, "states_at_the_fermi_level_per_eV_per_atom_of_its_element": {"Sm 5d": 0.42, "Bi 6s": 0.036, "Bi 6p": 0.54}}, "structure": {"cell": {"a": 4.288, "b": 15.217, "c": 19.013}, "sites": [["Sm", "4i", 0, 0, 0.1727], ["Sm", "8l", 0, 0.1375, 0.3676], ["Bi", "2a", 0, 0, 0], ["Bi", "2c", 0.5, 0.5, 0], ["Bi", "4g", 0, 0.3394, 0], ["Bi", "4j", 0.5, 0, 0.3], ["Bi", "8l", 0, 0.212, 0.1967], ["Bi", "8l", 0, 0.3594, 0.4131]], "relaxed_in": "r²SCAN+rVV10", "starting_structure": "a calculated one from the Open Quantum Materials Database"}, "ground_state": {"method": "r²SCAN+rVV10", "program": "our DFT code", "energy_above_hull_meV_per_atom": 24, "magnetic_order_without_4f_moments": "none"}, "notes_on_the_results": {"notes": ["Part of Sm 5d lies far down, among the s bands, which pull its lower mark down to −7.9 eV, so that isn't given as a value.", "Within 1.5 eV of the Fermi level the density of states, per eV and atom and averaged over about 0.1 eV, is highest (1.02) at −0.90 eV. It stays above half of that from −2.58 to +0.03 eV, which reaches beyond those 1.5 eV. Within 1.5 eV of the Fermi level it is lowest (0.20) at +0.80 eV."]}, "run_times": {"this_property": ["Our DFT code, r²SCAN+rVV10 single point with density of states (20 atoms, 9×9×9 k-mesh, 16×16×16 k-mesh for the density of states): 10 min on 16 vCPUs (AMD EPYC)."]}}